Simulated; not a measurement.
{"formula": "ScMgRh4Ga2", "space_group": "P4/mmm", "property": "Bader charges", "method": {"name": "r²SCAN, with Bader's analysis of the density", "program": "our DFT code", "known_error": "In our tests on over 100 crystals, our DFT code's and VASP's mean charges of an element differed by 0.01 e in the median, and by about 0.3 e at most, in perchlorates, where our DFT code's match a calculation with all the electrons."}, "notes": ["A Bader charge is not an oxidation state: in a salt it's usually smaller, and in an alloy it also counts how the atoms share the space.", "Our own script averages the atoms' charges, and gives any maximum of the density on a bond between two like atoms of a non-metal or metalloid to those atoms.", "Electrons between the atoms, as in an electride, count as an atom's unless the density has a maximum there."], "values": {"mean_charges_e": {"Sc": 1.58, "Mg": 1.6, "Rh": -0.99, "Ga": 0.39}, "mean_basin_volumes_Å3": {"Sc": 9.1, "Mg": 4.9, "Rh": 18.9, "Ga": 12.5}}, "structure": {"cell": {"a": 4.324, "c": 6.13}, "sites": [["Sc", "1a", 0, 0, 0], ["Mg", "1d", 0.5, 0.5, 0.5], ["Rh", "4i", 0, 0.5, 0.2543], ["Ga", "1b", 0, 0, 0.5], ["Ga", "1c", 0.5, 0.5, 0]], "relaxed_in": "r²SCAN", "starting_structure": "a calculated one from the Open Quantum Materials Database"}, "ground_state": {"method": "r²SCAN", "program": "our DFT code", "energy_above_hull_meV_per_atom": 0, "magnetic_order": "none"}, "run_times": {"this_property": ["Our DFT code, r²SCAN single point with Bader charges (8 atoms, 768 k-points): 18 s on 4 vCPUs (AMD EPYC)."]}}